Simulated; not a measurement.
{"formula": "LaRu2PN", "space_group": "Cmcm", "property": "optical response and colour of a metal", "method": {"name": "r²SCAN", "program": "dft", "known_error": "In our tests on 21 metals, its reflectance near 633 nm missed the measured one by 4 percentage points in the median, but by 19 to 28 in copper, TiN and AuAl₂, and in an earlier test by 38 in VN."}, "notes": ["The spectrum is that of independent particles, without local fields or spin–orbit coupling. The free electrons' damping isn't calculated, but taken as 0.1 eV. The transitions between bands are smeared by 0.1 eV, and their lifetimes, which would smooth peaks and dips, are left out.", "A reflectance is a flat surface's at normal incidence, and the colour is that of its mirror reflection in daylight. They and ε are means over polarisations. The film is free-standing and has that mean ε, and the sunlight is AM1.5G. The sphere is far smaller than the wavelength, and a value for a range is a mean over photon energy.", "r²SCAN misplaces the f levels of La, so the transitions from or to them are unreliable.", "The lowest plasmon is taken as the first energy at which ε₁ rises through zero with an ε₂ under 2, or under 5 if that zero is sharp. The strongest peak of energy loss can lie far higher. Over 8 eV ε₁ often grazes zero, so the plasmon can be many eV wide, and another zero could have counted. Its energy hasn't been tested against measurement."], "structure": {"cell": {"a": 3.805, "b": 11.257, "c": 7.098}, "sites": [["La", "4c", 0, 0.4571, 0.25], ["Ru", "8f", 0, 0.1688, 0.0535], ["P", "4c", 0, 0.7287, 0.25], ["N", "4a", 0, 0, 0]], "relaxed_in": "r²SCAN", "starting_structure": "a calculated one, made by putting other elements into a structure from the Materials Project or the Crystallography Open Database and relaxing it with the learned potential PET-OMat"}, "values": {"unscreened_plasma_energy_of_free_electrons_eV": 3.69, "least_unscreened_plasma_energy_over_polarisations_eV": 3.0, "polarisation_of_plasmon_and_onset": "along b", "lowest_plasmon_eV": 16.73, "interband_onset_eV": null, "reflectance_percent": {"450 nm": 47, "550 nm": 53, "633 nm": 56, "650 nm": 55}, "permittivity_at_633_nm": {"ε1": -2.0, "ε2": 22}, "interband_ε2": {"0.5 eV": 69, "0.75 eV": 44, "1 eV": 36, "1.25 eV": 27, "1.5 eV": 25, "2 eV": 21, "3 eV": 13, "5 eV": 7.7}, "plasmonic_quality_−ε1/ε2_at_633_nm": 0.09, "colour_CIELAB": {"L*": 78, "a*": 0, "b*": 6, "C*": 6}, "sunlight_absorbed_by_an_opaque_piece_percent": 42, "daylight_through_a_10_nm_film_percent": 25, "width_of_hyperbolic_range_eV": 0.0, "absorption_of_a_small_sphere_in_water_um2_per_um3": {"400 to 700 nm": 16, "700 to 1350 nm": 5.3}, "mean_interband_ε2_from_800_to_2500_nm": 37}, "ground_state": {"method": "r²SCAN", "program": "dft", "energy_above_hull_meV_per_atom": 188, "magnetic_order": "none"}, "notes_on_the_results": {"notes": ["The free electrons' plasma energy is 3.69 eV (3.0 along a, 4.0 along b and 4.0 along c). The plasmon is given for light polarised along b, where the crystal conducts best. That polarisation's ε₁ first rises through zero at 4.19 eV, but with an ε₂ of 6.4 that is too damped to count as a plasmon. The lowest zero that is sharp, or has little loss, is the plasmon at 16.73 eV.", "For light polarised along b, the ε₂ of the transitions between bands is already over 1 at 0.3 eV, the lowest energy that is looked at, so no onset is given. A clear window, in which it stays under 1 just above the plasmon, is looked for only where the plasmon lies under 5 eV.", "At 633 nm, by axis, ε is 2.9 + 17i along a, −12 + 28i along b and 2.9 + 19i along c. Depending on the polarisation, it reflects 49% along a, 67% along b and 50% along c, a contrast of 19 points by the unrounded values.", "Between 0.5 and 5 eV, a small sphere of it in water absorbs with its most prominent peak at 4.12 eV, where its cross-section for each volume is 52 μm² per μm³ and ε is −1.8 + 7.5i for the polarisation that absorbs most. The sphere's plasmon needs ε₁ near −3.5 and a small ε₂.", "From 1.34 eV to 3.74 eV, ε₁ is negative for one polarisation and positive for another, and that is the widest of several such stretches. But to count as hyperbolic it has to be larger in size than ε₂ in both, and no such range is 0.05 eV wide. Within that stretch it comes nearest at 2.72 eV, where ε is 1.9 + 11i along a, −4.7 + 11i along b and 3.6 + 15i along c."]}, "run_times": {"this_property": ["r²SCAN single point with independent-particle optics (10 atoms, 400 k-points, 91 empty bands): 45 min on 4 vCPUs (AMD EPYC)."]}}